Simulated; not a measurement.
{"formula": "TmAcWO6", "space_group": "P312", "property": "refractive index and optical absorption", "method": {"name": "r²SCAN by independent particles, moved to HSE06's gap, without excitons, local fields, phonons or spin–orbit coupling", "program": "our DFT code", "known_error": "We have no test with 4f electrons held in the core, and in our tests on 54 other crystals with direct gaps over 1.2 eV, it missed the refractive index measured below the gap by 3% on average."}, "notes": ["If p, d or f levels of W form a band edge, spin–orbit coupling mixes them, which can brighten a weak or forbidden transition, though not one that parity forbids. The 4f electrons of Tm are held in the core, so every transition from or to them is missing, and the real crystal can absorb light below these onsets.", "The onsets share the error of HSE06's gap. In our tests on 35 oxides of early transition metals to which it gave over 4 eV, HSE06's gap was always wider than the measured one, mostly an edge of absorption, by 1.0 eV on average.", "The remaining notes are on the crystal's structure and ground state.", "Tm is calculated as trivalent, with its 4f electrons held in the core, so their moment and levels are left out. Its PAW file is pslibrary's, regenerated with an added f projector that was set by agreement with VASP.", "Tm's empty 4f level may really lie below the conduction band, and narrow the gap.", "The gap in r²SCAN is usually too narrow, unless a real 4f level lies inside it.", "With spin–orbit coupling a gap in r²SCAN is usually too narrow, so it needn't be nearer the real one than the gap without.", "The ground state's values with spin–orbit coupling are our DFT code's without it, plus the changes that VASP finds in r²SCAN, since our DFT code can't add it with our PAW files that hold 4f electrons in the core."], "caution": "Some of these results are doubtful; see the notes after them.", "structure": {"cell": {"a": 5.498, "c": 5.224}, "sites": [["Tm", "1a", 0, 0, 0], ["Ac", "1d", "1/3", "2/3", 0.5], ["W", "1e", "2/3", "1/3", 0], ["O", "6l", 0.3692, 0.0546, 0.7906]], "relaxed_in": "r²SCAN", "starting_structure": "a calculated one from the Alexandria database"}, "values": {"refractive_index_at_long_wavelengths": 2.02, "electronic_permittivity": 4.08, "refractive_index_at_589_nm": 2.07, "refractive_index_at_589_nm_by_polarisation": {"across c": 2.09, "along c": 2.04}, "birefringence_at_long_wavelengths": 0.05, "birefringence_at_589_nm": 0.053, "abbe_number": 28, "onset_of_direct_absorption_at_1_per_μm_eV": 5.01, "onset_above_band_gap_eV": 0.31, "onset_of_direct_absorption_at_10_per_μm_eV": 5.26, "direct_absorption_at_589_nm_per_μm": 0, "efficiency_of_an_ideal_solar_cell_0.5_μm_thick_by_direct_absorption_percent": 0.0}, "ground_state": {"method": "r²SCAN", "program": "our DFT code", "energy_above_hull_meV_per_atom": 65, "magnetic_order_without_4f_moments": "none"}, "notes_on_the_results": {"notes": ["Every transition is moved up by 1.04 eV, which makes the least direct gap 4.70 eV, as in HSE06. That is also its band gap.", "The transition across r²SCAN's least direct gap, at Γ, is forbidden or nearly so: its Kane energy 2|p|²/m is under 0.01 eV. The first transition at that point whose mean Kane energy is 1 eV or more lies 0.86 eV higher.", "Direct absorption that is under 1 per μm, but can still matter in a thick piece, begins at the least direct gap of 4.70 eV.", "The polarisations' onsets lie close together: their spread, from where one reaches 1 per μm to where all do, is 0.04 eV.", "Up to 12 eV, the mean ε₂, smoothed by 0.1 eV, has peaks of 7.8 at 5.9 eV and 2.4 at 7.6 eV.", "Spin–orbit coupling, which is left out, narrows the least direct gap by an estimated 0.13 eV, and may move the onsets by as much.", "The remaining notes are on the crystal's structure and ground state.", "The ground state's band edges weren't searched for again with spin–orbit coupling, so its gap with that may be too wide."]}, "run_times": {"this_property": ["Our DFT code, HSE06 single point with band energies (9 atoms, 4×4×4 k-mesh, bands at 1 k-point): 52 s on 16 vCPUs (Intel Xeon).", "Our DFT code, r²SCAN single point with independent-particle optics, 2 runs (9 atoms, 150 k-points): 19 s (1 k-point for the optics, 39 empty bands) and 7.1 min (52 empty bands, k·p interpolation between the k-points) on 4 vCPUs (AMD EPYC).", "Together these used 44 vCPU-minutes."]}}